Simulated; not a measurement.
{"formula": "NaErSe2", "space_group": "R-3m", "property": "electronic permittivity and Born charges", "method": {"name": "HSE06 perturbation theory, with the ions held, on the structure from r²SCAN", "program": "our DFT code", "known_error": "In our tests of HSE06 on 19 crystals without moments, the electronic permittivity was typically 2% from the measured one, and at worst 35% too low, but no tested crystal had 4f in the core."}, "notes": ["The indices and the reflectance, at normal incidence, hold well below the gap and above the vibrations, and the polarisability is by Clausius and Mossotti's relation. A single permittivity is a mean over directions, and the single index and the reflectance follow from the mean electronic permittivity. The principal indices are listed lowest first, and the birefringence is their spread.", "Tensors have x along a and y in the plane of a and b, and a Born tensor is that of the atom at its site's listed position, with a row for each direction of the field.", "The structure's stability wasn't tested in HSE06.", "The remaining notes are on the crystal's structure and ground state.", "Er is calculated as trivalent, with its 4f electrons held in the core, so their moment and levels are left out. Its PAW file is pslibrary's, regenerated with an added f projector that was set by agreement with VASP.", "The gap in r²SCAN is usually too narrow, but the 4f levels that are left out, above all Pr's and Tb's, can really lie inside a wide gap, and make the real one narrower still."], "values": {"electronic_permittivity": 5.28, "refractive_index": 2.3, "principal_refractive_indices": [2.113, 2.384, 2.384], "birefringence": 0.271, "reflectance_below_the_gap": 0.155, "electronic_polarisability_Å3_per_formula_unit": 14.0, "electronic_permittivity_tensor": [[5.68, 0, 0], [0, 5.68, 0], [0, 0, 4.47]], "born_charges_e": [{"site": "Na", "mean": 1.29, "tensor": [[1.1, 0, 0], [0, 1.1, 0], [0, 0, 1.69]]}, {"site": "Er", "mean": 3.42, "tensor": [[4.16, 0, 0], [0, 4.16, 0], [0, 0, 1.92]]}, {"site": "Se", "mean": -2.36, "tensor": [[-2.63, 0, 0], [0, -2.63, 0], [0, 0, -1.81]]}]}, "structure": {"cell": {"a": 4.087, "c": 20.746}, "sites": [["Na", "3a", 0, 0, 0], ["Er", "3b", 0, 0, 0.5], ["Se", "6c", 0, 0, 0.2429]], "relaxed_in": "r²SCAN", "starting_structure": "a calculated one from the Materials Project"}, "ground_state": {"method": "r²SCAN", "program": "our DFT code", "energy_above_hull_meV_per_atom": 0, "magnetic_order_without_4f_moments": "none"}, "notes_on_the_results": {"notes": ["The field's first k-mesh was too coarse, so HSE06's response is from a finer one."]}, "run_times": {"this_property": ["Our DFT code, HSE06 single point (4 atoms, 36 k-points): 11 s on 16 vCPUs (AMD EPYC).", "Our DFT code, HSE06 DFPT permittivity and Born charges with their ground state (4 atoms, 36 k-points): 1.8 min on 16 vCPUs (AMD EPYC).", "Our DFT code, HSE06 DFPT permittivity and Born charges with their ground state (4 atoms, 108 k-points, 864-point k-mesh for the field's response in a reduced basis, 1,176-point k-mesh for the sum of the electric susceptibility, 3×3×3 k-mesh for the exact exchange in that response): 5.6 min on 32 vCPUs (AMD EPYC).", "Together these used 3.5 vCPU-hours."]}}